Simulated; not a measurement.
{"formula": "Mg2NiH4", "space_group": "C2/c", "property": "infrared spectrum", "method": {"name": "r²SCAN, from the harmonic vibrations at Γ and the Born charges", "program": "dft", "known_error": "In our tests of r²SCAN on 200 measured infrared and Raman lines of 41 crystals, half of the frequencies were within 1.6% and nine in ten within 7%, soft ones worst, but no intensity was compared with a measurement."}, "notes": ["By symmetry, the optical modes are 20Ag + 22Bg, seen in Raman spectra alone; and 19Au + 20Bu, seen in infrared spectra alone.", "Only a few kinds of bond are examined in naming a mode's motion, so it may also stretch others.", "The lines are at their harmonic, transverse frequencies. Stability away from Γ wasn't calculated. Intensities are areas, averaged over directions and for a mole of the formula as it's written. A relative one has the largest as 100, and is null where symmetry forbids the line. Brackets give the direction of the field that is absorbed. Only the main shares of the kinetic energy are given.", "The remaining notes are on the crystal's structure and ground state.", "The gap in r²SCAN is typically 20 to 30% too narrow, by our tests."], "structure": {"cell": {"a": 14.259, "b": 6.349, "c": 6.426, "beta": 113.52}, "sites": [["Mg", "4e", 0, 0.025, 0.25], ["Mg", "4e", 0, 0.5275, 0.25], ["Mg", "8f", 0.236, 0.0129, 0.9207], ["Ni", "8f", 0.1202, 0.2301, 0.0822], ["H", "8f", 0.0116, 0.2921, 0.0554], ["H", "8f", 0.1235, 0.0106, 0.5771], ["H", "8f", 0.1385, 0.3146, 0.8776], ["H", "8f", 0.2093, 0.3059, 0.3025]], "relaxed_in": "r²SCAN", "starting_structure": "a calculated one from the Materials Project"}, "values": {"infrared_active_lines": 39, "strongest_line_cm-1": 1721, "its_intensity_km_per_mol": 901, "total_intensity_km_per_mol": 4446, "highest_polar_longitudinal_frequency_cm-1": 1813, "lines": [{"frequency_cm-1": 77, "symmetry": "Bu (⊥ b)", "relative_intensity": 5, "raman_active": false, "kinetic_energy": "Mg 90%"}, {"frequency_cm-1": 104, "symmetry": "Bg", "relative_intensity": null, "raman_active": true, "kinetic_energy": "Mg 57%, Ni 38%"}, {"frequency_cm-1": 121, "symmetry": "Bu (⊥ b)", "relative_intensity": 4, "raman_active": false, "kinetic_energy": "Mg 85%"}, {"frequency_cm-1": 123, "symmetry": "Ag", "relative_intensity": null, "raman_active": true, "kinetic_energy": "Mg 68%, Ni 30%"}, {"frequency_cm-1": 130, "symmetry": "Ag", "relative_intensity": null, "raman_active": true, "kinetic_energy": "Mg 83%"}, {"frequency_cm-1": 137, "symmetry": "Au (∥ b)", "relative_intensity": 0, "raman_active": false, "kinetic_energy": "Mg 90%"}, {"frequency_cm-1": 144, "symmetry": "Bg", "relative_intensity": null, "raman_active": true, "kinetic_energy": "Ni 60%, Mg 37%", "motion": "shifts NiH₄ groups"}, {"frequency_cm-1": 163, "symmetry": "Bu (⊥ b)", "relative_intensity": 4, "raman_active": false, "kinetic_energy": "Mg 89%"}, {"frequency_cm-1": 166, "symmetry": "Ag", "relative_intensity": null, "raman_active": true, "kinetic_energy": "Ni 62%, Mg 35%", "motion": "shifts NiH₄ groups"}, {"frequency_cm-1": 172, "symmetry": "Au (∥ b)", "relative_intensity": 4, "raman_active": false, "kinetic_energy": "Ni 87%", "motion": "shifts NiH₄ groups"}, {"frequency_cm-1": 174, "symmetry": "Au (∥ b)", "relative_intensity": 8, "raman_active": false, "kinetic_energy": "Ni 54%, Mg 42%"}, {"frequency_cm-1": 179, "symmetry": "Bg", "relative_intensity": null, "raman_active": true, "kinetic_energy": "Ni 50%, Mg 47%"}, {"frequency_cm-1": 189, "symmetry": "Ag", "relative_intensity": null, "raman_active": true, "kinetic_energy": "Ni 78%, Mg 20%", "motion": "shifts NiH₄ groups"}, {"frequency_cm-1": 191, "symmetry": "Bu (⊥ b)", "relative_intensity": 5, "raman_active": false, "kinetic_energy": "Ni 71%, Mg 27%", "motion": "shifts NiH₄ groups"}, {"frequency_cm-1": 197, "symmetry": "Bg", "relative_intensity": null, "raman_active": true, "kinetic_energy": "Ni 87%", "motion": "shifts NiH₄ groups"}, {"frequency_cm-1": 201, "symmetry": "Bu (⊥ b)", "relative_intensity": 26, "raman_active": false, "kinetic_energy": "Mg 69%, Ni 30%"}, {"frequency_cm-1": 203, "symmetry": "Bg", "relative_intensity": null, "raman_active": true, "kinetic_energy": "Mg 55%, Ni 44%"}, {"frequency_cm-1": 207, "symmetry": "Au (∥ b)", "relative_intensity": 11, "raman_active": false, "kinetic_energy": "Ni 66%, Mg 33%", "motion": "shifts NiH₄ groups"}, {"frequency_cm-1": 211, "symmetry": "Ag", "relative_intensity": null, "raman_active": true, "kinetic_energy": "Ni 71%, Mg 27%", "motion": "shifts NiH₄ groups"}, {"frequency_cm-1": 213, "symmetry": "Ag", "relative_intensity": null, "raman_active": true, "kinetic_energy": "Mg 74%, Ni 25%"}, {"frequency_cm-1": 220, "symmetry": "Bu (⊥ b)", "relative_intensity": 13, "raman_active": false, "kinetic_energy": "Mg 78%, Ni 20%"}, {"frequency_cm-1": 232, "symmetry": "Bg", "relative_intensity": null, "raman_active": true, "kinetic_energy": "Mg 95%"}, {"frequency_cm-1": 236, "symmetry": "Bu (⊥ b)", "relative_intensity": 39, "raman_active": false, "kinetic_energy": "Mg 61%, Ni 38%"}, {"frequency_cm-1": 236, "symmetry": "Au (∥ b)", "relative_intensity": 20, "raman_active": false, "kinetic_energy": "Mg 73%, Ni 22%"}, {"frequency_cm-1": 245, "symmetry": "Bg", "relative_intensity": null, "raman_active": true, "kinetic_energy": "Mg 97%"}, {"frequency_cm-1": 254, "symmetry": "Ag", "relative_intensity": null, "raman_active": true, "kinetic_energy": "Mg 97%"}, {"frequency_cm-1": 263, "symmetry": "Bg", "relative_intensity": null, "raman_active": true, "kinetic_energy": "Mg 96%"}, {"frequency_cm-1": 270, "symmetry": "Ag", "relative_intensity": null, "raman_active": true, "kinetic_energy": "Mg 85%"}, {"frequency_cm-1": 290, "symmetry": "Au (∥ b)", "relative_intensity": 2, "raman_active": false, "kinetic_energy": "Mg 97%"}, {"frequency_cm-1": 295, "symmetry": "Bg", "relative_intensity": null, "raman_active": true, "kinetic_energy": "Mg 96%"}, {"frequency_cm-1": 315, "symmetry": "Bg", "relative_intensity": null, "raman_active": true, "kinetic_energy": "Mg 92%"}, {"frequency_cm-1": 318, "symmetry": "Au (∥ b)", "relative_intensity": 0, "raman_active": false, "kinetic_energy": "Mg 98%"}, {"frequency_cm-1": 335, "symmetry": "Bu (⊥ b)", "relative_intensity": 0, "raman_active": false, "kinetic_energy": "Mg 92%"}, {"frequency_cm-1": 430, "symmetry": "Au (∥ b)", "relative_intensity": 0, "raman_active": false, "kinetic_energy": "H 93%", "motion": "turns NiH₄ groups"}, {"frequency_cm-1": 443, "symmetry": "Bg", "relative_intensity": null, "raman_active": true, "kinetic_energy": "H 93%", "motion": "turns NiH₄ groups"}, {"frequency_cm-1": 476, "symmetry": "Ag", "relative_intensity": null, "raman_active": true, "kinetic_energy": "H 96%", "motion": "turns NiH₄ groups"}, {"frequency_cm-1": 478, "symmetry": "Bu (⊥ b)", "relative_intensity": 2, "raman_active": false, "kinetic_energy": "H 92%", "motion": "turns NiH₄ groups"}, {"frequency_cm-1": 489, "symmetry": "Ag", "relative_intensity": null, "raman_active": true, "kinetic_energy": "H 96%", "motion": "turns NiH₄ groups"}, {"frequency_cm-1": 508, "symmetry": "Bg", "relative_intensity": null, "raman_active": true, "kinetic_energy": "H 96%"}, {"frequency_cm-1": 521, "symmetry": "Au (∥ b)", "relative_intensity": 1, "raman_active": false, "kinetic_energy": "H 99%", "motion": "turns NiH₄ groups"}, {"frequency_cm-1": 526, "symmetry": "Bu (⊥ b)", "relative_intensity": 0, "raman_active": false, "kinetic_energy": "H 97%", "motion": "turns NiH₄ groups"}, {"frequency_cm-1": 576, "symmetry": "Bu (⊥ b)", "relative_intensity": 1, "raman_active": false, "kinetic_energy": "H 97%", "motion": "turns NiH₄ groups"}, {"frequency_cm-1": 590, "symmetry": "Bg", "relative_intensity": null, "raman_active": true, "kinetic_energy": "H 98%", "motion": "turns NiH₄ groups"}, {"frequency_cm-1": 641, "symmetry": "Ag", "relative_intensity": null, "raman_active": true, "kinetic_energy": "H 99%", "motion": "bends NiH₄ groups"}, {"frequency_cm-1": 641, "symmetry": "Au (∥ b)", "relative_intensity": 0, "raman_active": false, "kinetic_energy": "H 98%", "motion": "turns NiH₄ groups"}, {"frequency_cm-1": 643, "symmetry": "Bu (⊥ b)", "relative_intensity": 20, "raman_active": false, "kinetic_energy": "H 97%", "motion": "bends NiH₄ groups"}, {"frequency_cm-1": 661, "symmetry": "Bg", "relative_intensity": null, "raman_active": true, "kinetic_energy": "H 98%", "motion": "stretches Mg–H"}, {"frequency_cm-1": 666, "symmetry": "Au (∥ b)", "relative_intensity": 9, "raman_active": false, "kinetic_energy": "H 98%", "motion": "bends NiH₄ groups"}, {"frequency_cm-1": 692, "symmetry": "Bu (⊥ b)", "relative_intensity": 0, "raman_active": false, "kinetic_energy": "H 98%", "motion": "bends NiH₄ groups"}, {"frequency_cm-1": 694, "symmetry": "Ag", "relative_intensity": null, "raman_active": true, "kinetic_energy": "H 100%", "motion": "turns NiH₄ groups"}, {"frequency_cm-1": 700, "symmetry": "Au (∥ b)", "relative_intensity": 6, "raman_active": false, "kinetic_energy": "H 98%", "motion": "bends NiH₄ groups"}, {"frequency_cm-1": 712, "symmetry": "Bg", "relative_intensity": null, "raman_active": true, "kinetic_energy": "H 99%", "motion": "bends NiH₄ groups"}, {"frequency_cm-1": 733, "symmetry": "Ag", "relative_intensity": null, "raman_active": true, "kinetic_energy": "H 98%", "motion": "bends NiH₄ groups"}, {"frequency_cm-1": 788, "symmetry": "Bu (⊥ b)", "relative_intensity": 2, "raman_active": false, "kinetic_energy": "H 98%", "motion": "bends NiH₄ groups"}, {"frequency_cm-1": 790, "symmetry": "Bg", "relative_intensity": null, "raman_active": true, "kinetic_energy": "H 98%", "motion": "bends NiH₄ groups"}, {"frequency_cm-1": 790, "symmetry": "Au (∥ b)", "relative_intensity": 9, "raman_active": false, "kinetic_energy": "H 98%", "motion": "bends NiH₄ groups"}, {"frequency_cm-1": 802, "symmetry": "Ag", "relative_intensity": null, "raman_active": true, "kinetic_energy": "H 99%", "motion": "bends NiH₄ groups"}, {"frequency_cm-1": 820, "symmetry": "Au (∥ b)", "relative_intensity": 2, "raman_active": false, "kinetic_energy": "H 99%", "motion": "bends NiH₄ groups"}, {"frequency_cm-1": 820, "symmetry": "Bu (⊥ b)", "relative_intensity": 31, "raman_active": false, "kinetic_energy": "H 98%", "motion": "bends NiH₄ groups"}, {"frequency_cm-1": 842, "symmetry": "Bg", "relative_intensity": null, "raman_active": true, "kinetic_energy": "H 98%", "motion": "bends NiH₄ groups"}, {"frequency_cm-1": 847, "symmetry": "Ag", "relative_intensity": null, "raman_active": true, "kinetic_energy": "H 98%", "motion": "bends NiH₄ groups"}, {"frequency_cm-1": 868, "symmetry": "Au (∥ b)", "relative_intensity": 0, "raman_active": false, "kinetic_energy": "H 99%", "motion": "bends NiH₄ groups"}, {"frequency_cm-1": 879, "symmetry": "Bu (⊥ b)", "relative_intensity": 10, "raman_active": false, "kinetic_energy": "H 99%", "motion": "bends NiH₄ groups"}, {"frequency_cm-1": 879, "symmetry": "Ag", "relative_intensity": null, "raman_active": true, "kinetic_energy": "H 99%", "motion": "bends NiH₄ groups"}, {"frequency_cm-1": 882, "symmetry": "Bg", "relative_intensity": null, "raman_active": true, "kinetic_energy": "H 99%", "motion": "bends NiH₄ groups"}, {"frequency_cm-1": 1711, "symmetry": "Au (∥ b)", "relative_intensity": 42, "raman_active": false, "kinetic_energy": "H 99%", "motion": "stretches Ni–H antisymmetrically"}, {"frequency_cm-1": 1721, "symmetry": "Bu (⊥ b)", "relative_intensity": 100, "raman_active": false, "kinetic_energy": "H 99%", "motion": "stretches Ni–H antisymmetrically"}, {"frequency_cm-1": 1741, "symmetry": "Au (∥ b)", "relative_intensity": 9, "raman_active": false, "kinetic_energy": "H 99%", "motion": "stretches Ni–H antisymmetrically"}, {"frequency_cm-1": 1744, "symmetry": "Bg", "relative_intensity": null, "raman_active": true, "kinetic_energy": "H 99%", "motion": "stretches Ni–H antisymmetrically"}, {"frequency_cm-1": 1745, "symmetry": "Bu (⊥ b)", "relative_intensity": 75, "raman_active": false, "kinetic_energy": "H 98%", "motion": "stretches Ni–H antisymmetrically"}, {"frequency_cm-1": 1752, "symmetry": "Ag", "relative_intensity": null, "raman_active": true, "kinetic_energy": "H 99%", "motion": "stretches Ni–H antisymmetrically"}, {"frequency_cm-1": 1753, "symmetry": "Bg", "relative_intensity": null, "raman_active": true, "kinetic_energy": "H 99%", "motion": "stretches Ni–H antisymmetrically"}, {"frequency_cm-1": 1759, "symmetry": "Ag", "relative_intensity": null, "raman_active": true, "kinetic_energy": "H 99%", "motion": "stretches Ni–H antisymmetrically"}, {"frequency_cm-1": 1772, "symmetry": "Bu (⊥ b)", "relative_intensity": 0, "raman_active": false, "kinetic_energy": "H 99%", "motion": "stretches Ni–H"}, {"frequency_cm-1": 1773, "symmetry": "Au (∥ b)", "relative_intensity": 25, "raman_active": false, "kinetic_energy": "H 99%", "motion": "stretches Ni–H antisymmetrically"}, {"frequency_cm-1": 1775, "symmetry": "Ag", "relative_intensity": null, "raman_active": true, "kinetic_energy": "H 99%", "motion": "stretches Ni–H antisymmetrically"}, {"frequency_cm-1": 1782, "symmetry": "Bg", "relative_intensity": null, "raman_active": true, "kinetic_energy": "H 99%", "motion": "stretches Ni–H antisymmetrically"}, {"frequency_cm-1": 1793, "symmetry": "Bu (⊥ b)", "relative_intensity": 1, "raman_active": false, "kinetic_energy": "H 99%", "motion": "stretches Ni–H"}, {"frequency_cm-1": 1806, "symmetry": "Bg", "relative_intensity": null, "raman_active": true, "kinetic_energy": "H 100%", "motion": "stretches Ni–H"}, {"frequency_cm-1": 1812, "symmetry": "Au (∥ b)", "relative_intensity": 3, "raman_active": false, "kinetic_energy": "H 100%", "motion": "stretches Ni–H"}, {"frequency_cm-1": 1816, "symmetry": "Ag", "relative_intensity": null, "raman_active": true, "kinetic_energy": "H 100%", "motion": "stretches Ni–H"}]}, "ground_state": {"method": "r²SCAN", "program": "dft", "energy_above_hull_meV_per_atom": 0, "magnetic_order": "none"}, "notes_on_the_results": {"notes": ["The Born charges, as means over directions and each element's atoms, are 1.98 for Mg, −2.22 for Ni and −0.43 for H. A line's dipole needn't follow from the mean Born charges, since their principal values run from −1.07 to −0.08 for H."]}, "run_times": {"this_property": ["r²SCAN DFPT Γ-point phonons, permittivity and Born charges with their ground state (28 atoms, 60 k-points, further k-points of its own for the field's response): 2.1 min on 16 vCPUs (Intel Xeon)."]}}